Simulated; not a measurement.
{"material": "amorphous Hf₆₇Al₂₃Mg₁₀ oxide", "family": "amorphous high-κ oxides", "design": {"base": "Hf", "second": "Al", "second_percent": 23, "third": "Mg", "third_percent": 10, "fourth": null, "fourth_percent": 0, "nitrogen": 0}, "nominal_atomic_percent": {"Al": 8.26, "Hf": 24.06, "Mg": 3.59, "O": 64.09}, "method": "One cell of this glass, which learned potentials quenched from the melt and DFT then relaxed. One cell's values scatter about the glass's. Springs kept the hot anions from pairing. So fast a quench leaves more disorder than a real glass has, and the composition may really crystallise or unmix. VASP then calculated the cells in r²SCAN+rVV10 at one k-point, without spin. A cell counts as relaxed if no force is over 0.15 eV/Å. A learned potential proposes how the ions follow a strain or a field, and directions in which it slides are pinned. That can leave one cell's modulus a fifth too high. The moduli are Voigt's averages, an upper bound. Neighbours are counted within 1.32 times the cation's usual distance to its three nearest anions, and their means are over the cations. The mean bond length averages each kind of bond's median. The formation energy is from the elements' crystals and molecules, whose runs had their own cutoff and k-meshes, with no correction. The electrons' responses are plain r²SCAN's. The spectrum is of independent electrons on a finer mesh, with the empty bands raised by HSE06's shift. Tauc's line is fitted where α is 30,000 to 200,000 per cm, and no gap is given where it ends well below the cells' lowest transitions. The index is at 633 nm, from ε∞ in a finite field, with that spectrum's dispersion.", "check_against_measurements": {"summary": "Against measurements on dense films and bulk glasses of oxides and oxynitrides, this method's mean error, and its root-mean-square error in a change, were: density 1% low and 5% (45 cases); Young's modulus 18% low and 21% (29 cases); index 1% high and 3% (34 cases); dielectric constant κ 3% low and 37% (76 cases); Tauc gap 13% low and 23% (31 cases, and 1 with no value). Over amorphous materials of all sorts, they were 1% high and 2% for 50 bond lengths, and 1% high and 13% for 53 coordination numbers. No formation energy or thermal conductivity was compared.", "properties": {"density": {"bar": "met", "least_change_taken_as_resolved": "12%"}, "Young's modulus": {"bar": "missed, with an error in a change of 21% (23% among films), against a bar of 11% and 64% for predicting no change", "least_change_taken_as_resolved": "26%"}, "refractive index": {"bar": "missed, with an error in a change of 4.1% among films, against a bar of 3.5% and 19% for predicting no change", "least_change_taken_as_resolved": "7%"}, "dielectric constant κ": {"bar": "missed, with an error in a change of 37% (45% among films), against a bar of 15% and 90% for predicting no change", "least_change_taken_as_resolved": "57%"}, "Tauc gap": {"bar": "missed, with an error in a change of 23%, against a bar of 9% and 39% for predicting no change", "least_change_taken_as_resolved": "26%"}, "mean bond length": {"bar": "missed, with an error in a change of 2.7% among films, against a bar of 2% and 22% for predicting no change", "least_change_taken_as_resolved": "4%"}, "mean coordination number": {"bar": "missed, with an error in a change of 13% (15% among films), against a bar of 10% and 69% for predicting no change", "least_change_taken_as_resolved": "17%"}}}, "atoms_in_the_cell": {"Al": 8, "Hf": 24, "Mg": 4, "O": 64}, "density_g_per_cm3": 7.883, "youngs_modulus_gpa": 165.491, "mean_coordination": 5.944, "mean_bond_length_angstrom": 2.051, "formation_energy_ev_per_atom": -3.554, "static_dielectric_constant": 15.677, "refractive_index": 1.988, "tauc_gap_ev": 5.526, "bulk_modulus_gpa": 148.518, "shear_modulus_gpa": 62.959, "electronic_dielectric_constant": 3.85, "hse06_gap_between_levels_at_gamma_ev": 5.009, "failures": [], "structure_from_the_learned_potential": {"cubic_cell_side_angstrom": 10.595, "positions_angstrom": {"Al": [[7.184, 0.591, 5.558], [8.433, 0.173, 10.073], [1.157, 6.816, 0.404], [6.443, 1.577, 8.388], [10.162, 5.556, 4.102], [7.187, 9.548, 1.788], [3.498, 2.325, 8.002], [8.747, 9.077, 7.35]], "Hf": [[4.425, 9.902, 3.36], [6.679, 7.903, 8.945], [5.306, 7.244, 1.295], [7.206, 7.089, 3.895], [5.128, 5.978, 6.098], [2.311, 1.867, 2.999], [10.322, 8.232, 3.284], [2.543, 5.154, 3.15], [1.773, 2.222, 10.445], [3.24, 8.002, 8.866], [10.204, 0.082, 5.292], [10.212, 4.119, 1.445], [5.051, 0.321, 0.101], [4.132, 5.078, 8.995], [1.089, 10.219, 8.643], [0.678, 3.232, 5.461], [4.591, 10.0, 6.532], [7.309, 4.695, 9.477], [9.694, 2.81, 8.258], [2.106, 7.573, 5.694], [0.443, 5.573, 8.542], [4.612, 2.673, 5.145], [7.657, 3.358, 4.284], [2.199, 9.654, 1.014]], "Mg": [[9.303, 1.21, 2.528], [5.135, 4.204, 1.822], [8.488, 5.862, 6.451], [8.588, 6.528, 1.017]], "O": [[6.955, 5.246, 5.184], [0.964, 8.106, 1.677], [0.929, 1.482, 4.5], [2.341, 10.392, 2.857], [9.447, 4.369, 5.278], [2.261, 6.114, 9.572], [5.759, 10.363, 4.896], [1.364, 5.383, 1.452], [10.0, 10.162, 3.338], [2.693, 3.431, 4.761], [4.304, 3.849, 7.139], [1.077, 6.597, 4.124], [2.533, 9.284, 7.394], [0.984, 0.296, 10.574], [0.687, 2.291, 1.639], [8.5, 0.015, 1.195], [3.228, 3.488, 2.196], [8.224, 9.342, 9.041], [6.871, 0.941, 9.968], [3.285, 1.19, 0.906], [6.626, 5.999, 2.331], [3.573, 9.725, 9.98], [0.718, 8.93, 5.013], [6.254, 9.007, 0.238], [4.024, 5.92, 1.993], [8.407, 8.186, 2.341], [1.442, 8.465, 9.807], [5.804, 0.231, 1.984], [3.851, 8.651, 1.745], [9.081, 4.933, 8.156], [9.644, 1.064, 9.173], [5.492, 4.324, 10.344], [9.582, 5.837, 2.483], [5.765, 3.465, 3.561], [7.591, 2.92, 8.366], [10.223, 6.407, 10.25], [0.8, 6.799, 7.063], [6.043, 5.778, 8.034], [6.504, 0.29, 7.224], [8.379, 9.827, 5.795], [3.59, 8.976, 5.047], [6.549, 2.363, 5.754], [6.052, 8.51, 2.893], [8.398, 1.357, 4.424], [7.185, 6.605, 10.343], [9.119, 6.986, 4.712], [8.028, 7.497, 7.443], [1.929, 1.442, 8.452], [3.845, 1.297, 6.532], [5.962, 7.565, 5.421], [3.582, 6.617, 7.356], [3.032, 3.462, 9.397], [4.658, 6.974, 9.936], [0.643, 4.147, 3.58], [10.054, 1.874, 6.521], [3.503, 6.085, 4.832], [10.366, 9.759, 7.285], [4.774, 1.56, 8.968], [5.086, 8.755, 8.039], [8.506, 4.397, 0.367], [4.057, 1.302, 3.835], [0.828, 3.913, 7.36], [8.818, 3.137, 2.639], [0.256, 3.575, 9.922]]}}, "structure_relaxed_by_dft": {"cubic_cell_side_angstrom": 10.579, "positions_angstrom": {"Al": [[7.175, 0.585, 5.547], [8.432, 0.162, 10.054], [1.149, 6.82, 0.402], [6.433, 1.571, 8.387], [10.143, 5.541, 4.096], [7.178, 9.536, 1.787], [3.489, 2.332, 7.988], [8.744, 9.047, 7.339]], "Hf": [[4.417, 9.884, 3.361], [6.658, 7.886, 8.927], [5.311, 7.223, 1.28], [7.197, 7.08, 3.889], [5.132, 5.97, 6.078], [2.311, 1.852, 2.999], [10.308, 8.206, 3.293], [2.533, 5.15, 3.148], [1.805, 2.238, 10.46], [3.216, 7.999, 8.843], [10.197, 0.072, 5.29], [10.199, 4.117, 1.442], [5.044, 0.302, 0.104], [4.129, 5.089, 8.976], [1.075, 10.227, 8.651], [0.668, 3.221, 5.445], [4.583, 9.986, 6.524], [7.299, 4.684, 9.461], [9.693, 2.797, 8.247], [2.116, 7.563, 5.692], [0.44, 5.554, 8.545], [4.6, 2.679, 5.143], [7.638, 3.357, 4.277], [2.192, 9.636, 1.019]], "Mg": [[9.301, 1.205, 2.524], [5.096, 4.191, 1.806], [8.487, 5.849, 6.438], [8.574, 6.52, 1.011]], "O": [[6.951, 5.25, 5.166], [0.975, 8.084, 1.694], [0.916, 1.478, 4.483], [2.335, 10.37, 2.862], [9.418, 4.353, 5.266], [2.259, 6.11, 9.555], [5.752, 10.347, 4.883], [1.351, 5.378, 1.44], [9.98, 10.138, 3.34], [2.683, 3.427, 4.726], [4.301, 3.845, 7.11], [1.082, 6.566, 4.134], [2.519, 9.279, 7.376], [0.997, 0.323, 10.575], [0.679, 2.286, 1.645], [8.5, 0.002, 1.191], [3.191, 3.479, 2.145], [8.212, 9.317, 9.024], [6.868, 0.931, 9.962], [3.293, 1.177, 0.927], [6.612, 5.982, 2.33], [3.535, 9.729, 9.939], [0.731, 8.906, 5.002], [6.242, 8.99, 0.234], [4.0, 5.924, 1.979], [8.388, 8.176, 2.344], [1.422, 8.452, 9.816], [5.809, 0.234, 1.983], [3.868, 8.668, 1.704], [9.065, 4.919, 8.147], [9.656, 1.031, 9.144], [5.479, 4.316, 10.327], [9.566, 5.841, 2.483], [5.726, 3.489, 3.566], [7.591, 2.9, 8.369], [10.194, 6.402, 10.242], [0.817, 6.795, 7.079], [6.036, 5.764, 8.024], [6.488, 0.292, 7.214], [8.365, 9.806, 5.788], [3.587, 8.952, 5.034], [6.539, 2.36, 5.738], [6.035, 8.49, 2.886], [8.388, 1.355, 4.419], [7.156, 6.591, 10.338], [9.115, 6.972, 4.711], [8.022, 7.467, 7.434], [1.928, 1.456, 8.453], [3.822, 1.298, 6.521], [5.948, 7.572, 5.413], [3.588, 6.618, 7.332], [3.025, 3.477, 9.368], [4.651, 6.977, 9.905], [0.634, 4.138, 3.567], [10.044, 1.86, 6.514], [3.513, 6.069, 4.812], [10.36, 9.726, 7.27], [4.762, 1.561, 8.958], [5.072, 8.748, 8.03], [8.494, 4.39, 0.366], [4.058, 1.301, 3.831], [0.819, 3.907, 7.341], [8.798, 3.138, 2.64], [0.265, 3.574, 9.905]]}}, "run_times": ["melt and quench on the learned potential PET-MAD-S 1.6, 3 runs (97 to 100 atoms): 5,415 to 5,777 s each on 4 vCPUs (Intel Xeon).", "r²SCAN+rVV10 relaxation in VASP, 6 runs (97 to 100 atoms): 268 to 556 s each on 16 vCPUs (AMD EPYC, Intel Xeon).", "r²SCAN response to a field in VASP, 4 runs (98 to 100 atoms): 794 to 1,299 s each on 16 vCPUs (AMD EPYC, Intel Xeon).", "r²SCAN+rVV10 force constants in VASP, 4 runs (98 to 100 atoms): 288 to 723 s each on 16 vCPUs (AMD EPYC).", "r²SCAN+rVV10 elastic constants in VASP, 6 runs (97 to 100 atoms): 693 to 1,341 s each on 16 vCPUs (AMD EPYC, Intel Xeon).", "HSE06 levels in VASP, 4 runs (98 to 100 atoms): 155 to 241 s each on 16 vCPUs (AMD EPYC).", "r²SCAN optical spectrum in VASP, 4 runs (98 to 100 atoms): 534 to 723 s each on 16 vCPUs (AMD EPYC, Intel Xeon).", "melt and quench on the learned potential PET-MAD-S 1.6 (with VASP's single points, to correct its pressure), 3 runs (98 to 100 atoms): 6,756 to 7,122 s each on 4 vCPUs (AMD EPYC, Intel Xeon)."]}